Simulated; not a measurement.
{"formula": "Lu3ScO6", "space_group": "R-3", "property": "point defect", "of": {"defect": "Sc vacancy", "site": ["Sc", "3b", 0, 0, 0.5]}, "method": {"name": "r²SCAN supercell at one k-point, searched from several starting structures in PBEsol, corrected for its size, and set against HSE06's band edges", "program": "VASP 6.6.1, with our DFT code for the band edges and the permittivity, and pydefect 0.10.1 for the correction"}, "notes": ["Each charge's spin was chosen at a k-point that splits degenerate levels, and in PBEsol unless another came close there, so a higher one may be the true one. Only the nearest neighbours are listed, so longer bonds may be left out.", "The remaining notes are on the crystal's structure and ground state.", "The gap in r²SCAN is typically 20 to 30% too narrow, by our tests."], "caution": "Some of these results are doubtful; see the notes after them.", "structure": {"cell": {"a": 9.266, "c": 10.786}, "sites": [["Lu", "18f", 0.0411, 0.2666, 0.2062], ["Sc", "3a", 0, 0, 0], ["Sc", "3b", 0, 0, 0.5], ["O", "18f", 0.0258, 0.2112, 0.4024], ["O", "18f", 0.0279, 0.1865, 0.8771]], "relaxed_in": "r²SCAN", "starting_structure": "a guess, made by putting other elements into another crystal's structure, and relaxing or resizing it with learned potentials"}, "values": {"stable_charges": null, "transition_levels": null, "formation_energy_with_fermi_level_at_valence_band_top_eV": null, "formation_energy_with_fermi_level_in_mid_gap_eV": null}, "ground_state": {"method": "r²SCAN", "program": "our DFT code", "energy_above_hull_meV_per_atom": 0, "magnetic_order": "none"}, "notes_on_the_results": {"notes": ["Charges from +3 to −3 were calculated, in a supercell of 80 atoms whose images lie 10.8 Å apart. There, at one mean-value k-point, away from Γ, VASP relaxed 46 defect structures with PBEsol, and then, with r²SCAN, the best at each charge that the defect held. A relaxation stops, often at its first step in the second functional, once it is predicted to gain under 4 meV more in the first or 8 meV in the second, and that gain is counted. One that runs out of steps may have up to 50 meV left. The size correction (after Kumagai and Oba) uses a static permittivity of 11.4 to 13.1 by axis. Of two sites it is on the one that is lowest at a charge of −3, by 0.04 eV in PBEsol. Its other charges were started only there, and on another site its levels may differ.", "The band edges are HSE06's, by our DFT code, 6.0 eV apart. Aligned by the mean electrostatic potential, HSE06's valence-band top lies 0.88 eV below r²SCAN's, and its conduction-band bottom 0.29 eV above r²SCAN's, whose gap is 4.78 eV with the supercell's settings. Unless it is said below, a deep level stays put while those edges move, so its depth changes by that edge's shift.", "The defect's levels aren't settled, since r²SCAN puts Lu's 4f levels so high that they make much of the valence-band top, and would take a hole that belongs elsewhere.", "What follows is what came out all the same, and none of it is settled. As the Fermi level rises through the gap, the defect's charge goes from +3 to +2, then +1, then 0, then −1, then −2, then −3. (+3/+2) lies 0.24 eV above the valence-band top and 5.71 eV below the conduction-band bottom. (+2/+1) lies 0.87 eV above the valence-band top and 5.08 eV below the conduction-band bottom. (+1/0) lies 1.03 eV above the valence-band top and 4.92 eV below the conduction-band bottom. (0/−1) lies 1.22 eV above the valence-band top and 4.73 eV below the conduction-band bottom. (−1/−2) isn't settled: it comes out 1.53 eV above the valence-band top and 4.42 eV below the conduction-band bottom, but would move towards the trapped hole's level by as much as that one is too deep. The crossing (−1/−3) doesn't depend on that, and lies 1.72 eV above the valence-band top. (−2/−3) lies 1.91 eV above the valence-band top and 4.04 eV below the conduction-band bottom: its hole traps itself on a single O (one with 3 Lu neighbours). That comes from the closed shell's own orbital, counted from the band edge, which avoids the self-interaction that spreads such a carrier. This level moves with that edge, so HSE06's shift is no part of its depth.", "At a charge of −3, its 6 nearest O (at first 2.13 Å away) move about 0.25 Å outwards. At a charge of −1, with two unpaired electrons and 63% of the atoms' spin on six O, its 6 nearest O (at first 2.13 Å away) move about 0.25 Å outwards. At a charge of 0, with three unpaired electrons and 62% of the atoms' spin on six O, its 6 nearest O (at first 2.13 Å away) move about 0.25 Å outwards. At a charge of +1, one O atom nearby moves 1.8 Å, into the empty site, and then has 2 O at 1.49 Å. At a charge of +2, with one unpaired electron and 55% of the atoms' spin on one O, one O atom nearby moves 1.8 Å, into the empty site, and then has 2 O at 1.48 Å. At a charge of −2 the defect has the trapped hole. 69% of its orbital is on one O, with 6% on another O nearby. The first O's 3 bonds to Lu, of 2.07 to 2.19 Å, lengthen by between 0.09 and 0.13 Å.", "Formation energy, not settled: 2.68 eV with the Fermi level in mid-gap (4.80 eV at the valence-band top and −6.24 eV at the conduction-band bottom), under the conditions of growth that favour the defect most, with a chemical potential, counted from the element at 0 K, of −8.00 eV for Sc, in equilibrium with O₂ gas at 1000 K and 1 bar and solid Lu₂O₃ from the Materials Project. Under the conditions that favour it least, it costs 8.00 eV more. Where the energy is below zero, the defect would form until it had moved the Fermi level.", "At a charge of −2 the defect can capture an electron from the conduction-band bottom, which frees 4.04 eV. Its luminescence isn't settled, since its levels aren't, so these numbers are only for information. The atoms then move, by 2.7 amu^½ Å in mass-weighted distance, and give 0.96 eV to phonons, so the emission peaks at 3.08 eV. Of that relaxation, 0.30 eV is the correction for the cell's size, mostly for the ions' polarisation beyond it. The motion and its forces are only those within the cell. By the forces that set off that motion, the phonons' mean energy is 49 meV, and so the Huang–Rhys factor is 19. That makes the band 0.51 eV wide at half its height in the cold, and 0.59 eV at 300 K. The two states' parabolas cross 2.5 eV up, which is the classical barrier to capture without light. Any error in HSE06's gap passes into these energies.", "At a charge of −1 or above, the vacancy's holes can bond the anions around it in many ways. So further starting structures brought those anions together, or moved one towards the empty site. The most promising new structures, if any, were also relaxed in r²SCAN, and count where it finds them clearly lower. A still lower one isn't ruled out. That near the valence-band top, and at so high a charge, (+3/+2) may not lie in the gap at all, given the error of the correction for the cell's size."], "on_the_method": {"known_error": "This sort of defect wasn't checked systematically, but donors' levels deeper than 0.1 eV were 0.4 eV from measured ones on average, and anion vacancies' 0.6 eV; formation energies were 0.5 eV off for Schottky and Frenkel pairs, nearly all in halides, and a like calculation of neutral oxygen vacancies was 0.8 eV off."}}, "run_times": {"this_property": ["Our DFT code, r²SCAN single point (20 atoms, 54 k-points): 12 s on 4 vCPUs (AMD EPYC).", "Our DFT code, HSE06 single point (20 atoms, 3×3×3 k-mesh): 44 s on 16 vCPUs (AMD EPYC).", "Our DFT code, r²SCAN single point with band energies (20 atoms, 81 k-points, bands at 4 k-points): 15 s on 4 vCPUs (AMD EPYC).", "Our DFT code, r²SCAN DFPT Γ-point phonons, permittivity and Born charges with their ground state (20 atoms, 54 k-points, further k-points of its own for the field's response): 61 s on 16 vCPUs (AMD EPYC).", "pydefect, finite-size charge corrections, 59 runs: 2 to 4 s each on 4 vCPUs, summing to 2.3 min.", "Its runs, timed or not, include those on the perfect crystal, and any on an element, but not those behind its hull of competing phases."]}}